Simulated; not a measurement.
{"title": "The resistivity that dilute O adds to Al4Ca", "method": "Plane-wave PAW DFT in our DFT code, at 570 eV with a Fermi–Dirac smearing of 0.1 eV. In a small cell of 80 sites, r²SCAN relaxed each defect from one or more shaken starts with no symmetry, and the lowest end was searched for lower electronic and magnetic states in each functional but LAK, which is run without spin, and only where r²SCAN finds no moment. A moment that gains under 0.01 eV is dropped. That form, and up to two within 0.2 eV of it, were then relaxed with their symmetry held in a large cell of 180 sites at the crystal's own lattice, which chose between them. The resistivity is that of a lone defect in the infinite metal, to all orders in the large cell's self-consistent potential (on 3×3×3 k-points), and is averaged over its equivalent sites and orientations. One at.% is one defect for each 100 of the crystal's atoms. At the Al site 4e, a separate search in that small cell began with the guest in holes beside the empty site, or in the place of an unlike neighbour that had moved onto it. A few of its lowest new ends were further starts, and were ranked in the large cell too. One is taken if it's lower by about 0.02 eV or more. PBEsol, RPBE and LAK take the same structure, scaled to their own volume of the crystal. It's the cold, dilute limit, with no phonons, clusters or Kondo effect, and with no spin–orbit coupling unless that is named.", "our tests": "In our r²SCAN tests on about ten symmetric defects in six good metals, a denser mesh or a smearing of 0.04 eV changed the resistivity by at most 2%, and a cell of half the size by at most 4% (or 5% for one very weak scatterer). On 28 impurities' places, about twice as many fresh starts of the same kinds found nothing lower by more than about 0.01 eV, but other kinds of start often did. The functionals' spread is no bound on the error. Every guest between the sites also had a separate search, which began with it in a host atom's place. That found a lower form for about one in twelve, all in compounds, and their records give that form or tell of it. About half of all the guests between the sites also had a wider search in VASP, which led to a form lower than ours for about 4% of them, so some of the rest probably have one too. Where H, B, C, N, O, F, P, S, Cl or Ar stands for a host atom, it was also searched from farther off that site. That found a lower form or pair at about one site in five, as their records say. Other guests had that search only in a few roomy hosts. About 600 of the searched sites also had a wider search in VASP, which led to a still lower form or pair at about 4% of them, so some of the rest probably have one too.", "lab check": "This method passed its lab check on elemental metals. The main method differed from the measured residual resistivities of 67 solutes and vacancies, in 12 elemental metals, by 30% on average, where our limit for passing is 35%. The 6 vacancies were off by a factor of 1.6 on average (5 too high), and the 12 solutes in cobalt by a factor of 1.6 on average (11 too low). The worst was a magnetic solute, too low by a factor of 4.9 in r²SCAN, but within a quarter in three other functionals. The main method differed from 6 less certain values, among them Ru's only two, by a factor of 2.3 on average. We found no measurement for Rh, Ir or a compound.", "host": {"formula": "Al4Ca", "structure": "space group I4/mmm", "space group": "I4/mmm (139)", "a, b and c in r²SCAN, Å": [4.331, 4.331, 11.203]}, "defects": [{"defect": "O between the sites", "the added resistivity in the dilute limit, in µΩ·cm per at.%, as a mean over directions": {"r²SCAN": 32.5, "PBEsol": 27.3, "RPBE": 29.8, "LAK": 34.2}, "the methods' range, as % of their mean": 22, "that resistivity along each axis, in r²SCAN": {"a": 21.5, "c": 54.5}, "that resistivity from the small cell, in r²SCAN": {"relaxed": 33.1}, "the relaxed defect, in r²SCAN": {"nearest atoms' distances from it, Å (and those of their sites in the perfect crystal)": ["1 Al at 1.79 (1.64)", "1 Al at 1.81 (1.75)"], "largest move of a host atom, Å": 0.3, "swelling of the crystal at a fixed number of sites, Å³, from the stress": 9.0}, "search": {"starts": 7, "of which ended in this form": 2, "next lowest ends, in r²SCAN": [{"eV higher, in the large cell": 0.14, "nearest atoms": {"Al": 3}, "shortest distance, Å": 1.82}, {"eV higher, in the small cell": 0.41, "nearest atoms": {"Al": 2}, "shortest distance, Å": 1.76}]}}, {"defect": "O beside a vacancy on the Ca site", "the added resistivity in the dilute limit, in µΩ·cm per at.%, as a mean over directions": {"r²SCAN": 39.4, "PBEsol": 32.7, "RPBE": 35.9, "LAK": 40.9}, "the methods' range, as % of their mean": 22, "that resistivity along each axis, in r²SCAN": {"a": 23.5, "c": 71.3}, "that resistivity from the small cell, in r²SCAN": {"relaxed": 39.6, "with the host's atoms left on their sites": 38.8}, "the relaxed defect, in r²SCAN": {"nearest atoms' distances from it, Å (and those of their sites in the perfect crystal)": ["1 Al at 1.84 (1.49)", "2 Al at 1.90 (2.17)"], "largest move of a host atom, Å": 0.35, "distance from the site's middle, Å": 2.65, "swelling of the crystal at a fixed number of sites, Å³, from the stress": -0.4}, "search": {"starts": 6, "of which ended in this form": 2, "next lowest ends, in r²SCAN": [{"eV higher, in the large cell": 0.13, "nearest atoms": {"Al": 2}, "shortest distance, Å": 1.76}, {"eV higher, in the large cell": 0.25, "nearest atoms": {"Al": 3}, "shortest distance, Å": 1.78}, {"eV higher, in the small cell": 0.79, "nearest atoms": {"Al": 2}, "shortest distance, Å": 1.7}]}}, {"defect": "O bound to a vacancy on the Al site 4d", "the added resistivity in the dilute limit, in µΩ·cm per at.%, as a mean over directions": {"r²SCAN": 37.0, "PBEsol": 31.2, "RPBE": 33.5, "LAK": 38.0}, "the methods' range, as % of their mean": 19, "that resistivity along each axis, in r²SCAN": {"a": 22.5, "c": 66.0}, "that resistivity from the small cell, in r²SCAN": {"relaxed": 37.6, "with the host's atoms left on their sites": 43.4}, "the relaxed defect, in r²SCAN": {"nearest atoms' distances from it, Å (and those of their sites in the perfect crystal)": ["2 Al at 1.80 (2.18)"], "largest move of a host atom, Å": 0.55, "distance from the site's middle, Å": 1.74, "swelling of the crystal at a fixed number of sites, Å³, from the stress": -15.3}, "search": {"starts": 6, "of which ended in this form": 3, "next lowest ends, in r²SCAN": [{"eV higher, in the small cell": 0.29, "nearest atoms": {"Al": 3}, "shortest distance, Å": 1.9}, {"eV higher, in the small cell": 0.53, "nearest atoms": {"Al": 2}, "shortest distance, Å": 1.79}, {"eV higher, in the small cell": 0.63, "nearest atoms": {"Al": 3}, "shortest distance, Å": 1.83}]}}, {"defect": "O in a hole 2.4 Å from a vacancy on the Al site 4e", "the added resistivity in the dilute limit, in µΩ·cm per at.%, as a mean over directions": {"r²SCAN": 42.1, "PBEsol": 34.6, "RPBE": 38.3, "LAK": 43.1}, "the methods' range, as % of their mean": 22, "that resistivity along each axis, in r²SCAN": {"a": 23.7, "c": 78.8}, "that resistivity from the small cell, in r²SCAN": {"relaxed": 41.8, "with the host's atoms left on their sites": 46.3}, "the relaxed defect, in r²SCAN": {"nearest atoms' distances from it, Å (and those of their sites in the perfect crystal)": ["1 Al at 1.78 (1.59)", "1 Al at 1.83 (1.98)"], "largest move of a host atom, Å": 0.77, "distance from the site's middle, Å": 2.35, "swelling of the crystal at a fixed number of sites, Å³, from the stress": -9.3}, "search": {"starts": 7, "of which ended in this form": 1, "next lowest ends, in r²SCAN": [{"eV higher, in the large cell": 0.58, "nearest atoms": {"Al": 2}, "shortest distance, Å": 1.78}, {"eV higher, in the large cell": 0.67, "nearest atoms": {"Al": 3, "Ca": 1}, "shortest distance, Å": 1.89}, {"eV higher, in the small cell": 0.83, "nearest atoms": {"Al": 1}, "shortest distance, Å": 1.72}]}, "doubts": ["Some of these results are doubtful; see the notes after them."], "notes_on_the_results": {"doubts": ["A host atom has moved 0.77 Å from its site, so the method is less reliable for it."]}}], "where it sits": {"about": "Each place's energy over the lowest one's, in eV, with any host atom that it replaces returned to the crystal. Vibrations are left out, and this doesn't say how much dissolves. The energies depend on the host's chemical potentials, and are given at the two outer bounds, where one of its own point defects costs nothing. A compound that forms a second phase first can stop an eV or more short of either. A functional is left out if those defects lack it, or if in it they would form by themselves. A place that is lowest at both bounds is lowest at any composition, and otherwise these don't settle it.", "at the bound that is rich in Al": {"between the sites": {"r²SCAN": 0.0, "PBEsol": 0.0, "RPBE": 0.0}, "beside a vacancy on the Ca site": {"r²SCAN": 0.09, "PBEsol": 0.17, "RPBE": 0.06}, "bound to a vacancy on the Al site 4d": {"r²SCAN": 0.4, "PBEsol": 0.25, "RPBE": 0.35}, "in a hole 2.4 Å from a vacancy on the Al site 4e": {"r²SCAN": 0.46, "PBEsol": 0.39, "RPBE": 0.4}}, "at the bound that is rich in Ca": {"between the sites": {"r²SCAN": 0.32, "PBEsol": 0.27, "RPBE": 0.29}, "beside a vacancy on the Ca site": {"r²SCAN": 3.29, "PBEsol": 2.52, "RPBE": 2.91}, "bound to a vacancy on the Al site 4d": {"r²SCAN": 0.0, "PBEsol": 0.0, "RPBE": 0.0}, "in a hole 2.4 Å from a vacancy on the Al site 4e": {"r²SCAN": 0.06, "PBEsol": 0.14, "RPBE": 0.05}}, "halfway between those": {"between the sites": {"r²SCAN": 0.0, "PBEsol": 0.01, "RPBE": 0.0}, "beside a vacancy on the Ca site": {"r²SCAN": 1.53, "PBEsol": 1.21, "RPBE": 1.34}, "bound to a vacancy on the Al site 4d": {"r²SCAN": 0.04, "PBEsol": 0.0, "RPBE": 0.03}, "in a hole 2.4 Å from a vacancy on the Al site 4e": {"r²SCAN": 0.1, "PBEsol": 0.14, "RPBE": 0.08}}}, "series": ["The resistivity of O between the sites in conductors for wiring", "The resistivity of foreign atoms between the sites of Al4Ca", "The resistivity of O in place of an atom in conductors for wiring", "The resistivity of foreign atoms on the Ca site of Al4Ca", "The resistivity of foreign atoms on the Al site 4d of Al4Ca", "The resistivity of foreign atoms on the Al site 4e of Al4Ca"], "structures, in r²SCAN": {"crystal": {"primitive vectors, Å": [[-4.331, 0.0, 0.0], [0.0, 4.331, 0.0], [2.1655, -2.1655, -5.6017]], "atoms, Å": ["Ca 0 0 0", "Al -2.1655 0 -2.8009", "Al -2.1655 2.1655 -1.2737", "Al 0 0 -4.3281", "Al 0 2.1655 -2.8009"], "supercell, in primitive vectors": [[2, -1, -2], [-1, 2, -2], [1, 4, 2]]}, "O between the sites": {"place in the crystal, Å": [0.416, 2.165, -1.219], "nearest atoms, from there": ["O 0 0 0", "Al -0.696 0 -1.652", "Al 1.813 0 -0.045", "Ca -0.427 -2.037 1.181", "Ca -0.427 2.037 1.181", "Al -2.885 0 -0.077", "Al 1.905 0 2.546", "Al 1.899 2.189 -1.63", "Al 1.899 -2.189 -1.63", "Al -2.628 0 2.484", "Al -2.575 -2.145 -1.596", "Al -2.575 2.145 -1.596", "Al -0.334 -2.158 -3.079", "Al -0.334 2.158 -3.079", "Al -0.382 0 3.96", "Al 3.917 0 -1.651", "Ca 3.913 2.175 1.218", "Ca 3.913 -2.175 1.218", "Al -0.442 4.339 -1.588", "Al -0.442 -4.339 -1.588", "Al 1.713 4.313 -0.063", "Al 1.713 -4.313 -0.063", "Ca 1.783 0 -4.331", "Al 1.776 -2.174 4.041", "Al 1.776 2.174 4.041", "Al -2.61 4.31 -0.06", "Al -2.61 -4.31 -0.06"]}, "O beside a vacancy on the Ca site": {"place in the crystal, Å": [0.0, 0.0, 0.0], "nearest atoms, from there": ["O 2.299 0 -1.317", "Al 2.069 -1.882 -1.214", "Al 2.069 1.882 -1.214", "Al -2.106 2.114 -1.278", "Al -2.106 -2.114 -1.278", "Al -2.111 -2.116 1.267", "Al -2.111 2.116 1.267", "Al 2.137 -2.173 1.33", "Al 2.137 2.173 1.33", "Al -2.141 0 2.834", "Al 2.146 0 2.838", "Al -2.167 0 -2.839", "Al -0.008 -2.152 2.85", "Al -0.008 2.152 2.85", "Al 0.016 2.165 -2.86", "Al 0.016 -2.165 -2.86", "Al 2.177 0 -3.151", "Ca 0.018 4.281 -0.012", "Ca 0.018 -4.281 -0.012", "Ca -4.312 0 -0.002", "Ca 4.319 0 0.083", "Al 0 0 4.385", "Al -0.054 0 -4.409", "Al 2.164 4.212 -2.756", "Al 2.164 -4.212 -2.756"]}, "O bound to a vacancy on the Al site 4d": {"place in the crystal, Å": [-2.165, 0.0, -2.801], "nearest atoms, from there": ["O 0 0 1.741", "Al 1.651 0 -1.334", "Al -1.651 0 -1.334", "Al 0 1.765 1.363", "Al 0 -1.765 1.363", "Al 2.199 2.233 -0.043", "Al -2.199 -2.233 -0.043", "Al -2.199 2.233 -0.043", "Al 2.199 -2.233 -0.043", "Ca 2.155 0 2.849", "Ca -2.155 0 2.849", "Ca 0 -2.276 -2.852", "Ca 0 2.276 -2.852", "Al -4.175 0 -0.083", "Al 4.175 0 -0.083", "Al 0 4.228 -0.001", "Al 0 -4.228 -0.001", "Al -2.107 0 -3.939", "Al 2.107 0 -3.939", "Al 0 -2.207 4.016", "Al 0 2.207 4.016", "Al -4.336 -2.128 1.513", "Al -4.336 2.128 1.513", "Al 4.336 -2.128 1.513", "Al 4.336 2.128 1.513"]}, "O in a hole 2.4 Å from a vacancy on the Al site 4e": {"place of the site that lost its atom, Å": [-2.165, 2.165, -1.274], "nearest atoms, from there": ["Al -1.399 0 -1.447", "Al 1.614 0 -1.309", "O -2.351 0 0.053", "Al 0.094 0 2.365", "Al 0.051 -2.259 -1.56", "Al 0.051 2.259 -1.56", "Ca -2.101 -2.054 1.235", "Ca -2.101 2.054 1.235", "Ca 2.14 -2.194 1.272", "Ca 2.14 2.194 1.272", "Al 4.076 0 -0.084", "Al -4.174 0 -0.064", "Al -2.181 -2.074 -2.985", "Al -2.181 2.074 -2.985", "Al 2.191 -2.064 -3.025", "Al 2.191 2.064 -3.025", "Al -0.002 4.338 0.019", "Al -0.002 -4.338 0.019", "Ca 0.023 0 -4.393", "Al -2.091 0 4.005", "Al 0.016 -2.09 4.049", "Al 0.016 2.09 4.049", "Al 2.129 0 4.086", "Al 4.276 0 2.495", "Al -0.008 4.307 2.566", "Al -0.008 -4.307 2.566", "Al -4.376 0 2.555"]}}, "run_times": ["r²SCAN relaxation of the perfect crystal in our DFT code (5 atoms): 16 s on 8 vCPUs (Intel Xeon).", "r²SCAN relaxations from several starts, without symmetry, in our DFT code, 5 runs (80 to 81 atoms): 350 to 2,786 s each on 16 vCPUs (AMD EPYC, Intel Xeon, Intel Xeon 6975P-C).", "r²SCAN relaxation in our DFT code, 9 runs (180 to 181 atoms): 247 to 889 s each on 16 vCPUs (AMD EPYC, Intel Xeon, Intel Xeon 6975P-C).", "r²SCAN search for lower electronic states in our DFT code, 4 runs (80 to 81 atoms): 123 to 315 s each on 16 vCPUs (AMD EPYC, Intel Xeon, Intel Xeon 6975P-C).", "PBEsol stresses of the perfect crystal, for its volume, in our DFT code (5 atoms): 29 s on 8 vCPUs (AMD EPYC).", "PBEsol search for lower electronic states in our DFT code, 4 runs (80 to 81 atoms): 95 to 227 s each on 16 vCPUs (AMD EPYC, AMD EPYC 9755).", "RPBE stresses of the perfect crystal, for its volume, in our DFT code (5 atoms): 29 s on 8 vCPUs (AMD EPYC).", "RPBE search for lower electronic states in our DFT code, 4 runs (80 to 81 atoms): 107 to 411 s each on 16 vCPUs (AMD EPYC, Intel Xeon, Intel Xeon 6975P-C).", "r²SCAN residual resistivity in our DFT code, 11 runs (80 to 181 atoms): 105 to 1,397 s each on 16 vCPUs (AMD EPYC, Intel Xeon, Intel Xeon 6975P-C, Intel Xeon Platinum 8259CL).", "PBEsol residual resistivity in our DFT code, 4 runs (180 to 181 atoms): 236 to 768 s each on 16 vCPUs (AMD EPYC, Intel Xeon, Intel Xeon 6975P-C).", "RPBE residual resistivity in our DFT code, 4 runs (180 to 181 atoms): 428 to 996 s each on 16 vCPUs (AMD EPYC 9755, Intel Xeon, Intel Xeon 6975P-C).", "LAK stresses of the perfect crystal, for its volume, in our DFT code (5 atoms): 31 s on 8 vCPUs (AMD EPYC).", "LAK residual resistivity in our DFT code, 4 runs (180 to 181 atoms): 263 to 805 s each on 16 vCPUs (AMD EPYC, Intel Xeon, Intel Xeon Platinum 8488C).", "r²SCAN single point on the perfect supercell in our DFT code, 2 runs (80 to 180 atoms): 20 to 35 s each on 16 vCPUs (AMD EPYC).", "PBEsol single point on the perfect supercell in our DFT code (180 atoms): 28 s on 16 vCPUs (AMD EPYC).", "RPBE single point on the perfect supercell in our DFT code (180 atoms): 30 s on 16 vCPUs (AMD EPYC).", "r²SCAN stresses of the perfect crystal, for its volume, in our DFT code (5 atoms): 29 s on 8 vCPUs (AMD EPYC)."]}